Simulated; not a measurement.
{"formula": "Cs3B3O4(OH)4·2H2O", "space_group": "Cmc2_1", "property": "spin–orbit splittings at the band edges", "method": {"name": "r²SCAN with spin–orbit coupling", "program": "dft", "known_error": "In our tests on 11 semiconductors with no atom heavier than tellurium, r²SCAN's split-off energies were typically 5% under the measured ones (in Carrier and Wei, arXiv:cond-mat/0403409), while its gaps are usually too narrow, and its spin splittings have had only one test against measurement (Sakano et al., arXiv:1205.3005)."}, "notes": ["The bands, and so the gap, were made self-consistent with spin–orbit coupling, with no atom moved.", "Coordinates of k are in the reciprocal axes of the conventional cell.", "The remaining notes are on the crystal's structure and ground state.", "The gap in r²SCAN is typically 20 to 30% too narrow, by our tests."], "values": {"r²SCAN_gap_without_the_coupling_eV": 5.02, "r²SCAN_gap_with_the_coupling_eV": 5.02, "valence_top_at": "zone-boundary point k = (1, 0, 0)", "conduction_bottom_at": "Γ", "valence_spin_splitting_meV": 0, "valence_spin_splitting_coefficient_α_eV_Å": "under 0.05", "conduction_spin_splitting_meV": 0, "conduction_spin_splitting_coefficient_α_eV_Å": "under 0.05"}, "structure": {"cell": {"a": 14.458, "b": 8.023, "c": 9.829}, "sites": [["Cs", "4a", 0, 0.1083, 0], ["Cs", "8b", 0.2097, 0.4539, 0.024], ["H", "8b", 0.0701, 0.2725, 0.53], ["H", "8b", 0.1025, 0.2463, 0.7471], ["H", "8b", 0.1537, 0.0725, 0.7658], ["H", "8b", 0.2193, 0.2069, 0.2587], ["B", "4a", 0, 0.4974, 0.7512], ["B", "8b", 0.0856, 0.2416, 0.32], ["O", "4a", 0, 0.159, 0.2901], ["O", "4a", 0, 0.3408, 0.6988], ["O", "8b", 0.0827, 0.4206, 0.2795], ["O", "8b", 0.1135, 0.225, 0.4652], ["O", "8b", 0.1593, 0.1922, 0.785], ["O", "8b", 0.1597, 0.1555, 0.2399]], "relaxed_in": "r²SCAN", "starting_structure": "a guess, made by putting other elements into another crystal's structure, and relaxing or resizing it with learned potentials"}, "ground_state": {"method": "r²SCAN", "program": "dft", "energy_above_hull_meV_per_atom": 0, "magnetic_order": "none"}, "notes_on_the_results": {"notes": ["Without the coupling, neither edge is a threefold level that lies clear of the other bands, so no split-off energy is given.", "Spins at the valence edge: the band's two branches lie within 1 meV of each other. Near the zone-boundary point k = (1, 0, 0) they have no splitting that is linear in k, or one with a coefficient under 0.05 eV Å.", "Spins at the conduction edge: the band's two branches lie within 1 meV of each other. Near Γ they have no splitting that is linear in k, or one with a coefficient under 0.05 eV Å."]}, "run_times": {"this_property": ["r²SCAN+SOC single point with band energies (48 atoms, 3×3×3 k-mesh, with a search for the band edges over many further k-points): 3.6 min on 16 vCPUs (Intel Xeon)."]}}